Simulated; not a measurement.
{"formula": "Ba5Re3O15Cl", "space_group": "P6_3cm", "property": "large polarons", "method": {"name": "r²SCAN, by Fröhlich's model and Feynman's solution of it, from the band masses, the Born charges and the vibrations at Γ", "program": "dft", "known_error": "In our tests on six simple semiconductors and halides, the electrons' coupling lay within 20% of the value that follows from measurements in five (listed by Devreese, arXiv:cond-mat/0004497) and was half of it in CuCl (whose measured phonon we took from memory), and holes, edges of d or f bands and compounds of Pb, Bi or Po weren't tested."}, "notes": ["Spin–orbit coupling is left out. Where an edge is made of the levels of Re, other than s levels, it can change that carrier's mass severalfold, and the other values change with the mass.", "Masses are in electron masses, at the polar phonons' energy from each band edge, and α is the Fröhlich coupling. The model leaves out short-range forces, which can trap a carrier whatever its α.", "The remaining notes are on the crystal's structure and ground state.", "The gap in r²SCAN is typically 20 to 30% too narrow, by our tests."], "structure": {"cell": {"a": 10.963, "c": 7.811}, "sites": [["Ba", "4b", "1/3", "2/3", 0], ["Ba", "6c", 0.2632, 0, 0.2396], ["Re", "6c", 0.3916, 0, 0.7946], ["O", "6c", 0.2965, 0, 0.6165], ["O", "12d", 0.1304, 0.5527, 0.2551], ["O", "12d", 0.1316, 0.3897, 0.9353], ["Cl", "2a", 0, 0, 0.4565]], "relaxed_in": "r²SCAN", "starting_structure": "a calculated one from the Materials Project"}, "values": {"electron_frohlich_coupling": null, "electron_polaron_binding_meV": null, "electron_polaron_mass_m_e": null, "hole_frohlich_coupling": 11.7, "hole_polaron_binding_meV": null, "hole_polaron_mass_m_e": null, "mean_longitudinal_polar_phonon_meV": 38}, "ground_state": {"method": "r²SCAN", "program": "dft", "energy_above_hull_meV_per_atom": 0, "magnetic_order": "none"}, "notes_on_the_results": {"notes": ["ε∞ is 3.58 and ε₀ is 11.6, and 1/ε∞ − 1/ε₀, as a mean over directions, is 0.193. The longitudinal polar modes that screen most lie between 17 and 96 meV. One mean stands for them only roughly.", "Electrons, at Γ: the conductivity mass is 21, and α uses ⟨√m⟩² = 13, over 3 bands. Summed over the polar modes, α is 14.18, and with a mean phonon of 38 meV the length √(ħ/2mω) is 2.8 Å. The polaron is bound by 920 meV, and its mass is 14000. The bands' mixing, which is left out, would make the polaron heavier. By direction and band, the masses run from about 4.0 to 31 or more, so one mass stands for them only roughly. The polaron's binding and mass are unsure, since so strongly coupled a carrier may well trap itself and hop, which a large polaron's model doesn't describe. Many carriers would lie further from the edge than the band was followed, so the conductivity mass and the polaron's mass are rough. None of these numbers for the electrons counts as a value, since in some directions their band turns back short of the energy at which its mass is fitted, so that the fitted masses jump from one direction to the next, and since in r²SCAN another valley at K, or a flat stretch of the band, lies within 0.05 eV of their edge, and the model leaves that out.", "Holes, at K: the conductivity mass is 10, and α uses ⟨√m⟩² = 9.0. Summed over the polar modes, α is 11.72, and with a mean phonon of 38 meV the length √(ħ/2mω) is 3.3 Å. The polaron is bound by 667 meV, and its mass is 3100. With the band's anisotropy, the coupling adds to the polaron's mass, to first order, as α = 13.03 would in a round band. By direction and band, the masses run from about 5.9 to 19 or more, so one mass stands for them only roughly. The polaron's binding and mass count as no value, since so strongly coupled a carrier may well trap itself and hop, which a large polaron's model doesn't describe.", "Each band within 0.12 eV of an edge is calculated out to 0.4 Å⁻¹ from it, and interpolated smoothly between the calculated directions. The conductivity mass is from the carriers' mean squared speed in those bands, by Boltzmann's weights. Their kT is set to two fifths of the phonons' energy, so that a parabolic band's current would be carried at that energy.", "For the coupling and the range of masses, a band is taken as a parabola in each direction, which understates α and the polaron's mass where it flattens further out. Where it doesn't reach the phonons' energy, the parabola is fitted where it comes nearest to that, and is rough. In the coupling, a split-off band counts by its Boltzmann factor at 300 K, or is left out if it's over 0.04 eV away and flat in some direction. A polaron's mass is the conductivity mass times the factor that Feynman's whole solution gives for the ellipsoid that best fits its band."]}, "run_times": {"this_property": ["r²SCAN DFPT Γ-point phonons, permittivity and Born charges with their ground state (48 atoms, 3×3×3 k-mesh, further k-points of its own for the field's response): 11 s on one H100 GPU.", "r²SCAN single point with band energies, 5 runs (48 atoms, 3×3×3 k-mesh): from 24 s (bands at 11 k-points) to 2.4 min (bands at 57 k-points) on 16 vCPUs (Intel Xeon), summing to 4.7 min.", "Together these used 75 vCPU-minutes and 11 s of an H100."]}}